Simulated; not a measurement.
{"formula": "CrNi", "space_group": "P4/mmm", "property": "orbital make-up of the electronic states", "method": {"name": "r²SCAN, with Löwdin's projections of the states", "program": "our DFT code", "known_error": "In our tests on 61 crystals, our DFT code and VASP agreed within 0.05 eV on a centre and 1 point on a share nine times in ten, but another choice of orbitals often changes a share by 10 to 60% of itself, and typically moves a centre by 0.1 eV, or by 0.3 for an early metal's d and 0.7 for a metal's p."}, "notes": ["Our DFT code projects the states on free atoms' orbitals, made orthogonal by Löwdin's method, and our own script averages over energy, so counts and shares are approximate.", "A shell's centre is the mean energy of the middle 80% of its filled states, over all its element's atoms, and its marks are the means around their 10% and 90% points. Its count includes its share of the bonds, so a formally empty shell has one too.", "Energies are from the Fermi level, and states are counted down to −12 eV, or −17 for Cr 3d. A shell may have gaps between its marks, so its centre is a mean and needn't be a level. Weight in a distant band can pull a mark far out, and the centre too.", "Densities of states are of both spins, and are converged to about 5%, except beside narrow peaks and in dips. Those at the Fermi level are averaged over about 0.1 eV, so beside a steep edge they take in its tail.", "The rest of the states lies in shells that aren't named, such as most elements' outer s, or in no orbital, as between the atoms. Most metals' empty p shells aren't projected on, so their neighbours' counts and shares take in part of that weight.", "The remaining notes are on the crystal's structure and ground state.", "r²SCAN puts the magnetic metals Cr, Fe and Co too low in energy beside many of their compounds, so one that has been made can seem unstable, most of all where that element is among its competing phases.", "r²SCAN can give a metal moments that are too large, or that the real one lacks, and can choose the wrong order.", "r²SCAN's large moments on Cr made several metals' volumes over 5% too large in our tests."], "structure": {"cell": {"a": 2.515, "c": 3.683}, "sites": [["Cr", "1a", 0, 0, 0], ["Ni", "1d", 0.5, 0.5, 0.5]], "relaxed_in": "r²SCAN", "starting_structure": "a calculated one from the Open Quantum Materials Database"}, "values": {"filled_shells": {"Cr 3d": {"electrons_per_atom": 5.1, "centre_eV": -2.09, "lower_mark_eV": -4.1, "upper_mark_eV": -0.5}, "Ni 3d": {"electrons_per_atom": 8.8, "centre_eV": -2.17, "lower_mark_eV": -3.7, "upper_mark_eV": -0.8}}, "states_at_the_fermi_level_per_eV_per_atom": 0.8, "mean_states_per_eV_per_atom_in_ranges_from_the_fermi_level": {"−1.5 to 0 eV": 1.68, "−0.3 to 0 eV": 0.97, "0 to 0.3 eV": 0.83, "0 to 1.5 eV": 0.41}, "shares_at_the_fermi_level_percent": {"Cr 3d": 46, "Ni 3d": 43, "the rest": 11}, "states_at_the_fermi_level_per_eV_per_atom_of_its_element": {"Cr 3d": 0.73, "Ni 3d": 0.69}}, "ground_state": {"method": "r²SCAN", "program": "our DFT code", "energy_above_hull_meV_per_atom": 3, "magnetic_order": "ferrimagnetic"}, "notes_on_the_results": {"notes": ["Within 1.5 eV of the Fermi level the density of states, per eV and atom and averaged over about 0.1 eV, is highest (2.50) at the lower end of that range. Within 1.5 eV of the Fermi level it is lowest (0.10) at +1.00 eV."]}, "run_times": {"this_property": ["Our DFT code, r²SCAN single point with density of states (4 atoms, 10×10×10 k-mesh, 18×18×18 k-mesh for the density of states, spin-polarised): 57 s on 4 vCPUs (AMD EPYC)."]}}